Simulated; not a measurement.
{"material": "V₃Sn on c-BN(001)", "family": "contacts to nitride semiconductors", "design": {"semiconductor": "c-BN", "face": "(001)", "contact": "V3Sn"}, "name": "V₃Sn on c-BN(001)", "semiconductor": "c-BN", "semiconductor_face": "(001)", "contact": "V3Sn", "contact_structure": "relaxed from COD 1540204", "contact_space_group": "Pm-3n", "spin": "none, so any magnetic order is left out", "terminating_element": null, "segregated_element": null, "method": "Periodic cells of alternating semiconductor and contact, each with two interfaces and its own orientation of the contact, which takes the strain. The learned potential PET-MAD chose each cell's endings and arrangement. Our DFT code then relaxed all but the semiconductor's middle in r²SCAN (PAW, 480 eV). A barrier joins r²SCAN's Fermi level to the bulk's HSE06 band edges through the electrostatic potential in that middle, with spin–orbit coupling in the valence edge. It and the interface energy are means of the cell's two interfaces. The interface energy is against the bulk semiconductor and the strained contact, whose strain energy is the learned potential's, at the chemical potentials given, which are in the middle of any range that is left free, and against the pure element for any added atoms. That with no reservoir has each cell at the potentials that favour it least, of those that the two crystals allow. A relaxation has settled once its forces are under 0.12 eV/Å and the next step promises under 0.03 eV, or once they are under 0.35 eV/Å and two steps have gained under 0.03 eV.", "check_against_measurements": {"summary": "This method failed its comparison with measurements on such contacts. Against published electron barriers of 13 contacts on GaN and AlN, it was 1.16 eV off (root mean square), though studies of n-type and p-type layers differ by more than that among themselves. Within one study, the difference between two contacts was 1.00 eV off, which is worse than the 0.42 eV of predicting none. AlGaN₂, BN, most compounds and interface energies are unchecked. That comparison came before the search was made to favour stoichiometric faces, and a rerun of most of its cases was still worse than predicting none. The calculated gaps of GaN and AlN are 3.15 and 5.61 eV, against a measured 3.43 (Liu et al., MRS Proceedings) and 6.02 (Physical Review B 82, 075208, 2010). So these values are this method's, and aren't known to be a real contact's.", "properties": {}}, "notes": ["with one cell, the barrier is that of the arrangement found, and another search could give a different one", "every interface is clean and at 0 K; the search lets the outer 3 to 4 Å of each crystal mix, which for a reactive metal can take up most or all of the contact, as that may be only 11 Å thick", "the search is short and can miss the lowest arrangement, and the barriers have no image lowering or band bending", "the k-mesh is shifted to leave out the zone's centre, so states at a band's very edge aren't sampled; a negative barrier means that the Fermi level lies in the band, and its size is rough", "VASP supplied the band edges' small steps from the k-mesh to the true extrema, and the spin–orbit shift", "in choosing the cells, any more or less N than a stoichiometric face has was priced at whichever end of the semiconductor's range of chemical potentials favours it least"], "electron_barrier_eV": 2.93, "hole_barrier_eV": 2.86, "hse06_band_gap_eV": 5.78, "interface_energy_J_per_m2": 3.54, "interface_energy_with_no_reservoir_J_per_m2": 3.56, "values_are": "means over the cells", "cells_without_a_result": 0, "barrier_standard_error_eV": 0.51, "barrier_standard_error_is": "from the difference between a cell's two interfaces", "chemical_potentials_against_the_elements_eV": {"B": -1.32, "N": -1.32, "V": -0.09, "Sn": -0.27}, "cells": [{"contact_face": "(100)", "contact_strains_percent": [3.5, 3.5], "area_angstrom2": 26.1, "formula": "B40N40Sn6V17", "electron_barrier_eV": 2.93, "hole_barrier_eV": 2.86, "interface_energy_J_per_m2": 3.54, "rough_electron_barriers_at_the_semiconductors_upper_and_lower_faces_from_the_field_in_its_middle_eV": [3.43, 2.42], "k_mesh": [6, 6, 1], "largest_force_eV_per_angstrom": 0.239, "relaxation_settled": true, "thickest_mixed_layer_angstrom": 0.0, "contact_atoms": 23, "contact_atoms_over_3.6_angstrom_from_the_semiconductors": 15, "structure_from_the_learned_potential": {"lattice_angstrom": [[5.11, 0.0, 0.0], [0.0, 5.11, 0.0], [0.597, -0.016, 32.159]], "species": ["V", "Sn", "V", "V", "Sn", "V", "V", "N", "N", "B", "B", "B", "B", "N", "N", "N", "N", "B", "B", "B", "B", "N", "N", "N", "N", "B", "B", "B", "B", "N", "N", "N", "N", "B", "B", "B", "B", "N", "N", "N", "N", "B", "B", "B", "B", "N", "N", "N", "N", "B", "B", "B", "B", "N", "N", "N", "N", "B", "B", "B", "B", "N", "N", "N", "N", "B", "B", "B", "B", "N", "N", "N", "N", "B", "B", "B", "B", "N", "N", "N", "N", "B", "B", "B", "B", "N", "N", "Sn", "V", "V", "V", "V", "V", "Sn", "V", "V", "V", "Sn", "V", "Sn", "V", "V", "V"], "cartesian_positions_angstrom": [[4.004, 2.556, -11.577], [0.05, 5.112, -11.579], [1.245, 2.56, -11.517], [2.597, 5.117, -9.978], [2.721, 2.561, -9.258], [0.09, 1.345, -9.23], [0.092, 3.769, -9.229], [3.887, 5.115, -8.172], [1.27, 5.116, -8.171], [2.562, -0.0, -7.3], [0.01, 5.118, -7.223], [0.354, 2.561, -7.13], [2.183, 2.557, -7.078], [2.545, 1.262, -6.336], [2.548, 3.849, -6.334], [0.008, 3.842, -6.303], [0.008, 1.284, -6.302], [3.826, 1.288, -5.428], [3.829, 3.827, -5.426], [1.283, 1.257, -5.384], [1.283, 3.854, -5.386], [3.827, 0.002, -4.522], [3.826, 2.557, -4.524], [1.278, 2.555, -4.514], [1.274, 5.109, -4.491], [2.554, 2.555, -3.608], [2.56, 0.001, -3.601], [5.105, 2.556, -3.61], [5.098, 0.0, -3.602], [2.555, 3.832, -2.71], [2.555, 1.278, -2.71], [5.11, 3.832, -2.71], [5.11, 1.278, -2.71], [3.832, 1.278, -1.807], [3.832, 3.832, -1.807], [1.278, 1.278, -1.807], [1.278, 3.832, -1.807], [3.832, 2.555, -0.903], [3.832, 5.11, -0.903], [1.278, 2.555, -0.903], [1.278, 5.11, -0.903], [0.0, 0.0, 0.0], [0.0, 2.555, 0.0], [2.555, 0.0, 0.0], [2.555, 2.555, 0.0], [0.0, 1.278, 0.903], [0.0, 3.832, 0.903], [2.555, 1.278, 0.903], [2.555, 3.832, 0.903], [1.278, 3.832, 1.807], [1.278, 1.278, 1.807], [3.832, 3.832, 1.807], [3.832, 1.278, 1.807], [1.278, 5.11, 2.71], [1.278, 2.555, 2.71], [3.832, 5.11, 2.71], [3.832, 2.555, 2.71], [2.558, 2.554, 3.61], [2.556, -0.001, 3.608], [-0.001, 2.554, 3.61], [0.001, 0.0, 3.606], [5.105, 3.835, 4.51], [2.555, 3.834, 4.511], [2.56, 1.273, 4.512], [5.114, 1.274, 4.509], [1.274, 3.831, 5.407], [1.281, 1.277, 5.409], [3.832, 3.84, 5.414], [3.84, 1.27, 5.412], [3.838, 2.555, 6.307], [1.269, 5.108, 6.31], [1.282, 2.554, 6.311], [3.834, -0.0, 6.33], [2.574, 2.558, 7.192], [5.104, 2.556, 7.197], [2.533, 5.114, 7.213], [0.014, 5.109, 7.235], [2.555, 3.848, 8.108], [2.551, 1.269, 8.106], [0.012, 1.295, 8.133], [0.008, 3.814, 8.133], [1.3, 3.523, 8.947], [1.301, 1.59, 8.949], [3.816, 3.848, 9.073], [3.815, 1.261, 9.068], [3.686, 2.554, 9.856], [3.893, 5.112, 9.965], [0.883, 5.1, 10.861], [1.869, 2.547, 10.947], [4.671, 2.539, 11.435], [3.44, 5.102, 12.074], [0.54, 3.833, 13.379], [0.545, 1.252, 13.379], [3.042, 2.542, 13.492], [3.199, 5.096, 14.631], [4.503, 2.545, 15.846], [1.823, 2.548, 15.896], [0.626, 5.099, 15.82], [3.179, 5.097, 17.036], [3.182, 2.54, 18.253], [0.626, 1.333, 18.215], [0.626, 3.75, 18.214], [3.204, 5.096, 19.471]]}, "structure_relaxed_in_r2scan": {"lattice_angstrom": [[5.11, 0.0, 0.0], [0.0, 5.11, 0.0], [0.701, -0.014, 32.136]], "species": ["V", "Sn", "V", "V", "Sn", "V", "V", "N", "N", "B", "B", "B", "B", "N", "N", "N", "N", "B", "B", "B", "B", "N", "N", "N", "N", "B", "B", "B", "B", "N", "N", "N", "N", "B", "B", "B", "B", "N", "N", "N", "N", "B", "B", "B", "B", "N", "N", "N", "N", "B", "B", "B", "B", "N", "N", "N", "N", "B", "B", "B", "B", "N", "N", "N", "N", "B", "B", "B", "B", "N", "N", "N", "N", "B", "B", "B", "B", "N", "N", "N", "N", "B", "B", "B", "B", "N", "N", "Sn", "V", "V", "V", "V", "V", "Sn", "V", "V", "V", "Sn", "V", "Sn", "V", "V", "V"], "cartesian_positions_angstrom": [[3.942, 2.553, -11.563], [0.006, 5.108, -11.587], [1.176, 2.554, -11.567], [2.569, 5.109, -10.043], [2.554, 2.554, -9.293], [0.005, 1.365, -9.216], [0.006, 3.742, -9.216], [3.863, 5.109, -8.186], [1.244, 5.109, -8.178], [2.554, 0.002, -7.333], [-0.004, 5.108, -7.261], [0.001, 2.554, -7.19], [2.576, 2.556, -7.114], [2.561, 1.28, -6.337], [2.559, 3.833, -6.339], [0.003, 3.817, -6.317], [0.003, 1.29, -6.32], [3.843, 1.277, -5.412], [3.84, 3.831, -5.413], [1.276, 1.28, -5.416], [1.277, 3.835, -5.414], [3.835, -0.002, -4.515], [3.834, 2.554, -4.506], [1.283, 2.557, -4.509], [1.28, 5.113, -4.514], [2.557, 2.555, -3.607], [2.559, -0.0, -3.609], [5.114, 2.555, -3.606], [5.112, 0.0, -3.609], [2.555, 3.832, -2.71], [2.555, 1.278, -2.71], [5.11, 3.832, -2.71], [5.11, 1.278, -2.71], [3.832, 1.278, -1.807], [3.832, 3.832, -1.807], [1.278, 1.278, -1.807], [1.278, 3.832, -1.807], [3.832, 2.555, -0.903], [3.832, 5.11, -0.903], [1.278, 2.555, -0.903], [1.278, 5.11, -0.903], [0.0, 0.0, 0.0], [0.0, 2.555, 0.0], [2.555, 0.0, 0.0], [2.555, 2.555, 0.0], [0.0, 1.278, 0.903], [0.0, 3.832, 0.903], [2.555, 1.278, 0.903], [2.555, 3.832, 0.903], [1.278, 3.832, 1.807], [1.278, 1.278, 1.807], [3.832, 3.832, 1.807], [3.832, 1.278, 1.807], [1.278, 5.11, 2.71], [1.278, 2.555, 2.71], [3.832, 5.11, 2.71], [3.832, 2.555, 2.71], [2.556, 2.555, 3.614], [2.555, 0.001, 3.614], [-0.001, 2.554, 3.616], [0.0, -0.001, 3.614], [5.111, 3.833, 4.515], [2.557, 3.834, 4.513], [2.556, 1.277, 4.513], [5.107, 1.276, 4.515], [1.278, 3.833, 5.419], [1.276, 1.276, 5.418], [3.834, 3.837, 5.421], [3.832, 1.272, 5.423], [3.833, 2.555, 6.312], [1.27, 5.11, 6.314], [1.273, 2.555, 6.316], [3.84, -0.001, 6.333], [2.57, 2.552, 7.21], [5.093, 2.555, 7.217], [2.534, 5.107, 7.221], [0.02, 5.11, 7.252], [2.544, 3.848, 8.114], [2.546, 1.256, 8.115], [0.007, 1.292, 8.139], [0.008, 3.818, 8.14], [1.291, 3.553, 8.959], [1.29, 1.552, 8.958], [3.813, 3.85, 9.074], [3.814, 1.261, 9.075], [3.697, 2.557, 9.842], [3.877, 5.11, 9.984], [0.977, 5.099, 10.849], [1.914, 2.545, 10.924], [4.721, 2.532, 11.367], [3.528, 5.102, 12.088], [0.62, 3.852, 13.297], [0.626, 1.232, 13.3], [3.128, 2.544, 13.449], [3.292, 5.098, 14.594], [4.594, 2.543, 15.795], [1.893, 2.543, 15.841], [0.71, 5.098, 15.772], [3.256, 5.096, 16.98], [3.267, 2.541, 18.207], [0.709, 1.329, 18.185], [0.709, 3.753, 18.183], [3.264, 5.096, 19.43]]}}], "run_times": ["structure search with the learned potential PET-MAD (103 atoms): 902 s on 16 vCPUs (AMD EPYC).", "r²SCAN relaxation in our DFT code (103 atoms): 179 s on 16 vCPUs (AMD EPYC).", "r²SCAN single point in our DFT code (103 atoms): 317 s on 16 vCPUs (AMD EPYC)."]}